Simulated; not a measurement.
{"formula": "Cs2MnSnO4", "space_group": "I-4", "property": "relaxed structure and formation energy", "method": {"name": "r²SCAN+U (U = 1.7 eV on Mn)", "program": "dft", "known_error": "On oxides and halides with a U in our tests, it missed measured formation enthalpies by 0.03 eV per atom and volumes by 1% on average. Its competing phases and elements may have used any of our builds. Put on one zero, their energies agreed within 0.13 meV per atom in nine of ten, but about one magnetic run in fifty ended in another state."}, "notes": ["A learned potential took the relaxation's first steps, and DFT finished it. No distortion of lower symmetry was looked for, except any that an order of spins or orbitals brings, so the crystal may be unstable against one.", "The values with spin–orbit coupling rest on a further run, with no atom moved and the spins started along c. All the others leave it out.", "The hull is built from a list of measured and predicted phases of these elements, in the same method. Most of those were relaxed by a learned potential and then loosely by DFT, which in a few left the potential's cell as it was.", "The energies of the metals with a U, and of O₂, F₂ and Cl₂, each have a shift that is fitted to measured formation enthalpies.", "A label such as Cs1 counts that element's sites, in the structure's order.", "The formation energy is relative to bcc Cs, Mn's fitted energy, grey Sn and O₂'s fitted energy.", "Our list of phases has no other structure of this formula, so none was compared.", "Its gap is called direct or indirect in the zone of the magnetic cell, which is twice as large as the crystal's primitive cell and folds its bands.", "In our tests on oxides of divalent Mn or Ni, the gap in r²SCAN with a U was mostly too narrow, by up to 1.8 eV.", "r²SCAN+U can choose the wrong magnetic order, or give one to a crystal that really has none."], "structure": {"cell": {"a": 6.256, "c": 8.334}, "sites": [["Cs", "2a", 0, 0, 0], ["Cs", "2c", 0, 0.5, 0.25], ["Mn", "2b", 0, 0, 0.5], ["Sn", "2d", 0, 0.5, 0.75], ["O", "8g", 0.1109, 0.2605, 0.6224]], "relaxed_in": "r²SCAN+U (U = 1.7 eV on Mn)", "before_relaxation": {"source": "a calculated one from the Alexandria database", "space_group": "I-4", "cell": {"a": 6.302, "c": 8.581}, "sites": [["Cs", "2a", 0, 0, 0], ["Cs", "2c", 0, 0.5, 0.25], ["Mn", "2b", 0, 0, 0.5], ["Sn", "2d", 0, 0.5, 0.75], ["O", "8g", 0.1124, 0.2603, 0.6232]]}}, "values": {"formation_energy_eV_per_atom": -1.831, "energy_above_hull_meV_per_atom": 31, "band_gap_eV": 1.81, "gap_is_direct": true, "least_direct_gap_eV": 1.81, "density_g_per_cm3": 5.13, "volume_Å3_per_atom": 20.39, "magnetic_order": "antiferromagnetic", "kind_of_order_is_decided_in_this_method": true, "net_moment_μB_per_formula_unit": 0.0, "formation_energy_with_spin_orbit_eV_per_atom": -1.829, "band_gap_with_spin_orbit_eV": 1.8, "dimensions_of_bonding": 3, "is_polar": false, "nearest_neighbours_Å": {"Sn–O": 1.96, "Mn–O": 2.04, "Cs–O": 3.03}, "neighbours": {"Cs1": "8 O (4 at 3.03 and 4 at 3.61 Å) [4 more O at 4.23 Å]", "Cs2": "8 O (4 at 3.12 and 4 at 3.52 Å)", "Mn": "4 O at 2.04 Å [MnO₄ tetrahedron, angles 104 to 120°]", "Sn": "4 O at 1.96 Å [SnO₄ tetrahedron, angles 107 to 114°]", "O": "1 Sn at 1.96 Å, 1 Mn at 2.04 Å (Sn–O–Mn 139°) and 4 Cs (2 at 3.03 to 3.12 and 2 at 3.52 to 3.61 Å)"}, "shortest_distances_of_other_pairs_Å": {"Cs–Cs": 3.76, "Cs–Mn": 3.76, "Cs–Sn": 3.76, "Mn–Sn": 3.76}, "lowest_mixture_of_other_formulas": [{"formula": "Cs2SnO3", "space_group": "Cmcm", "share_of_atoms": 0.75, "formation_energy_eV_per_atom": -1.826, "structure_is_from": "the Materials Project"}, {"formula": "MnO", "space_group": "Fm-3m", "share_of_atoms": 0.25, "formation_energy_eV_per_atom": -1.97, "structure_is_from": "the Materials Project"}], "energy_above_that_mixture_meV_per_atom": 31}, "notes_on_the_results": {"notes": ["Through its 4 O, Mn shares corners with 4 Sn. Through its 4 O, Sn shares corners with 4 Mn. That count leaves out Cs.", "Occupations of the d shells' natural orbitals, out of 1 for each spin, with U = 1.7 eV on Mn: Mn, majority 1.00, 0.99 × 3, 0.98 and minority 0.09, 0.07 × 2, 0.04 × 2."]}, "run_times": {"relaxation_and_ground_state": ["The learned potential PET-OMat, first guess at the structure, which DFT may not use (8 atoms): 7 s on 4 vCPUs (AMD EPYC).", "r²SCAN+U single point, 5 runs (spin-polarised): from 12 s (8 atoms, 4×4×4 k-mesh, light settings) to 26 s (8 atoms, 6×6×6 k-mesh) on 4 vCPUs (Intel Xeon), summing to 96 s.", "r²SCAN+U single point, 2 runs (16 atoms, spin-polarised): 14 s (32 k-points, light settings) and 21 s (108 k-points) on 16 vCPUs (Intel Xeon).", "r²SCAN+U relaxation (8 atoms, 4×4×4 k-mesh, spin-polarised, 6 steps): 21 s on 4 vCPUs (Intel Xeon).", "r²SCAN+U single point with band energies, 2 runs (16 atoms, 108 k-points, spin-polarised): 72 s (bands at 77 k-points) and 73 s (bands at 16 k-points) on 16 vCPUs (Intel Xeon).", "r²SCAN+U single point with band energies (16 atoms, 24 k-points, bands at 12 k-points, spin-polarised): 41 s on 4 vCPUs (Intel Xeon).", "r²SCAN+U+SOC single point with band energies (16 atoms, 24 k-points, bands at 12 k-points): 34 s on 16 vCPUs (Intel Xeon).", "Together these used 68 vCPU-minutes."]}}